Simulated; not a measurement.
{"fragment": "CHCHCHC", "formula": "C4H3", "covered_by": "N*, 4 in the cell, or 4.0 a nm²", "face": "Rh(111)", "about": "Part of a network of reactions for the thermal atomic layer deposition of Rh on itself. The slab was cut from the crystal at rev-vdW-DF2's lattice (a = 3.811 Å), and is 6.6 Å thick, with its lowest 50% of atoms held. In rev-vdW-DF2's tests of this slab with Cl, CO and an adatom, a finer k-mesh than the energies' moved an energy of adsorption by up to 0.01 eV (0.6%), a wider cell (where the site was the same) by 0.04 eV (2.1%), and more held layers by 0.06 eV (3.0%), where the percentages are of those energies' mean size. The clean slab has no moment in rev-vdW-DF2, but r²SCAN+rVV10 has a magnetic state that is 3 meV an atom lower, which isn't used.", "method": "Plane-wave PAW DFT in our DFT code. rev-vdW-DF2 made the structures and vibrations, from starts that learned potentials proposed, and r²SCAN+rVV10, optB88-vdW and RPBE are single points on those structures. optB88-vdW is close kin to rev-vdW-DF2, so their agreement shows little. RPBE has no dispersion, so it binds large fragments too weakly, to the slab and to each other. A star marks what is adsorbed. Energies are electronic, with no zero-point energy unless they say so. PET-MAD ran with D3 dispersion. The slab is Rh64, with its lowest 32 atoms held, in a cell of 1.01 nm² by 22.5 Å, with a dipole correction. Its k-mesh is 2×2 shifted for structures and 3×3 shifted for energies, which are extrapolated from a Gaussian smearing of 0.2 eV. Each energy had a search for lower electronic states. rev-vdW-DF2's also tested for a magnet, and the other methods have spin only where it found one. In a bond or a structure the slab's atoms are marked (s) and the layer's (l), and z is from the slab's highest atom under the layer alone. Atoms count as bonded within 1.22 times the sum of their covalent radii plus 0.1 Å, and hollows of different stacking aren't told apart. Wavenumbers are with the slab held still, so by the reduced mass the stretch of a bond to one of its atoms is too low, by up to about half where that atom is much the lighter. The layer is held still too, so the stretch of a heavy atom's bond to one of its light atoms can be several times too low. The layer's copies are spectators, and whatever the equation names is added to them. Every structure has that same count, which stay whole on the slab but are arranged anew, and its energy is taken against the layer alone, as its own search arranged it, which needn't be the lowest way. What is added can squeeze the spectators into the rest of a small cell, which can cost more than on a wide face at this coverage. Only a metal atom that is added, bare or in a complex, may bond to spectators, and not if one of its ligands is their like. Any other bond to one counts as another species, and so as another step. Whether such a layer would form, or last at a process's temperature, isn't tested here.", "the_layer_alone_in_rev-vdW-DF2": {"copies_by_their_bonds": {"N to 3 Rh": 4}}, "known_errors": ["Against 9 binding energies of H, O and small molecules on Ru, Rh and Ir, derived from measurements, the mean absolute error was 0.33 eV (29% of the mean size) in rev-vdW-DF2, 0.49 (43%) in r²SCAN+rVV10, 0.33 (29%) in optB88-vdW and 0.29 (25%) in RPBE. In rev-vdW-DF2, all of them were too strong. RPBE's error is mostly that of NH₃ and two alkanes, which it binds too weakly or not at all. In rev-vdW-DF2, 7 differences between them of over 0.2 eV (0.61 on average) were 25% off, and 100% had the right sign. So rev-vdW-DF2 missed our pass mark (0.2 eV and 25%, with differences under 50% off and 85% right in sign). Trends between faces are barely tested. No measured case had a halogen, a precursor or a large ligand, or was on Mo or a compound.", "That check is of clean faces. Among spectators only two values were checked, water's binding among O on Ru and CO's barrier to burning among O on Rh (with 0.44 of a layer, against the measured 0.5), and the mean absolute error was 0.18 eV (20% of the mean size) in rev-vdW-DF2, 0.33 (37%) in r²SCAN+rVV10, 0.18 (21%) in optB88-vdW and 0.27 (30%) in RPBE. These are too few for a pass.", "A lower arrangement may exist. A fragment that is no step's reactant has seldom had such a start.", "Of 161 random states and tops on covered faces, a search twice as long from another seed found one lower by over 0.1 eV for 29 (18%), by 1.12 eV at most, and only a higher one for 25. It found one for 1 of the 2 that had none.", "In 14 random cases with no spin in the narrower cells, VASP's r²SCAN+rVV10 gave the saddles' heights over their two ends within 0.008 eV of this program's on average (1.0% of their mean size), and 0.04 eV at worst."], "search": "The learned potential PET-MAD relaxed 56 starts, and then 32 changes to the lowest. Some were set aside, as it bonded to a spectator (3 starts); it broke up (3 starts). Another learned potential relaxed the lowest again. DFT relaxed 5 of the proposed structures.", "reaction": "4 CH4(g) → CHCHCHC* + 6.5 H2(g)", "its_energy_eV": {"covered": {"rev-vdW-DF2": 4.3, "r²SCAN+rVV10": 4.68, "optB88-vdW": 4.45, "RPBE": 5.83, "range": "1.53 eV, 32% of their mean size (0.38 eV without RPBE)", "signs": "agree"}, "clean": {"rev-vdW-DF2": 3.7, "r²SCAN+rVV10": 4.01, "optB88-vdW": 3.88, "RPBE": 5.26}}, "rise_from_the_clean_face_eV": {"rev-vdW-DF2": 0.61, "r²SCAN+rVV10": 0.67, "optB88-vdW": 0.57, "RPBE": 0.57, "range": "0.10 eV, 17% of their mean size (0.10 eV without RPBE)", "signs": "agree"}, "in_rev-vdW-DF2": {"bonded": "C to 3 Rh (×2); C to 1 Rh (×2)", "bonded_on_the_clean_face": "C to 3 Rh (×2); C to 1 Rh (×2)", "bonds_to_the_slab_Å": {"C1–Rh(s)": [1.93, 2.0, 2.05], "C2–Rh(s)": [2.22], "C4–Rh(s)": [2.28], "C6–Rh(s)": [2.04, 2.1, 2.29]}, "own_bonds_Å": {"C1–C2": 1.43, "C2–H3": 1.09, "C2–C4": 1.45, "C4–H5": 1.09, "C4–C6": 1.44, "C6–H7": 1.12}, "bader_charge_e": -0.45, "bader_charges_e": {"C1": -0.32, "C2": -0.05, "H3": 0.09, "C4": -0.04, "H5": 0.07, "C6": -0.27, "H7": 0.07}, "work_function_eV": {"the_layer_alone": 5.8, "with_it": 5.16}, "wavenumbers_cm-1": "178 222 316 340 429 467 501 520 696 729 769 846 956 1039 1104 1147 1290 1332 2794 3050 3073", "to_the_nearest_spectators_Å": ["H7–N(l) 3.62", "C4–N(l) 3.70", "H7–N(l) 3.82"], "structure_Å": "C1 0.00 0.00 1.19; C2 -0.68 -0.92 2.04; H3 -1.48 -0.64 2.74; C4 0.01 -2.20 2.15; H5 -0.27 -2.92 2.92; C6 1.29 -2.24 1.50; H7 2.14 -2.74 2.03; Rh(s) -1.40 -0.82 -0.05; Rh(s) 1.45 -0.80 0.06; Rh(s) 0.01 1.52 0.00; Rh(s) 0.03 -3.11 0.07; Rh(s) 2.66 -3.15 -0.10; N(l) 5.41 -1.46 1.19; N(l) -2.56 -4.63 1.09; N(l) 5.25 -4.76 1.14"}, "run_times": ["a search for a fragment's layers with the learned potential PET-MAD (84 atoms): 974 s on 16 vCPUs (AMD EPYC).", "anneals by molecular dynamics, and relaxations with a learned potential, and not DFT (68 atoms): 95 s on one shared H100.", "relaxations with a learned potential, and not DFT, 2 runs (68 to 75 atoms): 1 to 2 s each on one shared H100.", "rev-vdW-DF2 relaxation of a slab in our DFT code, 10 runs (68 to 75 atoms): 28 to 175 s each on 16 vCPUs (AMD EPYC, Intel Xeon).", "rev-vdW-DF2 single point on a slab in our DFT code, with a search for lower electronic states, 3 runs (68 to 75 atoms): 59 to 287 s each on 16 vCPUs (AMD EPYC, Intel Xeon).", "a search for a fragment's poses with the learned potential PET-MAD (71 atoms): 316 s on 16 vCPUs (AMD EPYC).", "a search for a fragment's poses among spectators with the learned potential PET-MAD (75 atoms): 148 s on 16 vCPUs (AMD EPYC).", "r²SCAN+rVV10 single point on a slab in our DFT code, with a search for lower electronic states, 2 runs (68 to 75 atoms): 112 to 653 s each on 16 vCPUs (AMD EPYC, Intel Xeon).", "optB88-vdW single point on a slab in our DFT code, with a search for lower electronic states, 2 runs (68 to 75 atoms): 33 to 58 s each on 16 vCPUs (AMD EPYC).", "RPBE single point on a slab in our DFT code, with a search for lower electronic states, 2 runs (68 to 75 atoms): 34 to 147 s each on 16 vCPUs (AMD EPYC, Intel Xeon).", "rev-vdW-DF2 force constants of an adsorbate by finite differences in our DFT code, 2 runs (75 atoms): 424 to 965 s each on 16 vCPUs (AMD EPYC, Intel Xeon)."]}